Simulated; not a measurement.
{"formula": "Ba2AgIn2", "space_group": "C2/m", "property": "electric field gradients and quadrupole couplings", "method": {"name": "r²SCAN", "program": "dft", "known_error": "In our tests on 74 crystals, 83 quadrupole couplings of various elements lay typically 10% from the measured ones, and within 25% four times in five, though small ones can be far off."}, "notes": ["The gradients are for atoms at rest. Vzz is the tensor's principal value of largest size. A coupling is the size of eQVzz/h, for the isotope's tabulated quadrupole moment Q (Stone, IAEA, INDC(NDS)-0833, 2021). A site's number counts its element's sites in the structure's order.", "Spin–orbit coupling is left out, which can move the gradients at and beside In. In our tests it moved some heavy elements' by next to nothing, and Bi's in Bi₂Se₃ by over half."], "caution": "Some of these results are doubtful; see the notes after them.", "structure": {"cell": {"a": 12.839, "b": 5.315, "c": 10.277, "beta": 110.73}, "sites": [["Ba", "4i", 0.113, 0, 0.3963], ["Ba", "4i", 0.1578, 0, 0.0131], ["Ag", "4i", 0.2231, 0, 0.7293], ["In", "4i", 0.3988, 0, 0.3385], ["In", "4i", 0.4619, 0, 0.8504]], "relaxed_in": "r²SCAN", "starting_structure": "a calculated one from the Alexandria database"}, "values": {"sites": {"Ba1": {"Vzz_1e21_V_per_m2": 4.85, "asymmetry": 0.55, "isotope": "137Ba", "quadrupole_coupling_size_MHz": 27.7, "highest_NQR_line_MHz": 14.5}, "Ba2": {"Vzz_1e21_V_per_m2": 7.56, "asymmetry": 0.95, "isotope": "137Ba", "quadrupole_coupling_size_MHz": 43.1, "highest_NQR_line_MHz": 24.6}, "Ag": {"Vzz_1e21_V_per_m2": 18.3, "asymmetry": 0.1}, "In1": {"Vzz_1e21_V_per_m2": -5.04, "asymmetry": 0.73, "Vzz_axis": "along b", "isotope": "115In", "quadrupole_coupling_size_MHz": 94.0, "highest_NQR_line_MHz": 15.0}, "In2": {"Vzz_1e21_V_per_m2": 3.34, "asymmetry": 0.71, "Vzz_axis": "towards a neighbouring Ag", "isotope": "115In", "quadrupole_coupling_size_MHz": 62.4, "highest_NQR_line_MHz": 9.95}}}, "ground_state": {"method": "r²SCAN", "program": "dft", "energy_above_hull_meV_per_atom": 49, "magnetic_order": "none"}, "notes_on_the_results": {"notes": ["By Löwdin's projections, In1's p orbital along the axis of Vzz holds 0.85 electrons, and the two across it 0.71 each on average; In2's p orbital along the axis of Vzz holds 0.78 electrons, and the two across it 0.75 each on average. These counts move charge from anions to cations, so they compare only between sites with like neighbours, and to about 0.03 electron. In our tests an imbalance of under 0.2 electron followed the gradient poorly.", "At Ba1, Ba2 and Ag, a coarser mesh of k-points may change the gradient by up to a quarter, or by 0.04 × 10²¹ V/m² where it is small.", "Where the asymmetry is near 1, Vzz's sign and axis say little."]}, "run_times": {"this_property": ["r²SCAN single point with electric field gradients, 2 runs (10 atoms): 23 s (576 k-points) and 49 s (1,512 k-points) on 16 vCPUs (AMD EPYC).", "r²SCAN single point (10 atoms, 288 k-points): 23 s on 16 vCPUs (AMD EPYC).", "Together these used 25 vCPU-minutes."]}}